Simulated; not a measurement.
{"formula": "LaPdTl", "space_group": "P-62m", "property": "orbital make-up of the electronic states", "method": {"name": "r²SCAN, with Löwdin's projections of the states", "program": "our DFT code", "known_error": "In our tests on 61 crystals, our DFT code and VASP agreed within 0.05 eV on a centre and 1 point on a share nine times in ten, but another choice of orbitals often changes a share by 10 to 60% of itself, and typically moves a centre by 0.1 eV, or by 0.3 for an early metal's d and 0.7 for a metal's p."}, "notes": ["Our DFT code projects the states on free atoms' orbitals, made orthogonal by Löwdin's method, and our own script averages over energy, so counts and shares are approximate.", "A shell's centre is the mean energy of the middle 80% of its filled states, over all its element's atoms, and its marks are the means around their 10% and 90% points. Its count includes its share of the bonds, so a formally empty shell has one too.", "Energies are from the Fermi level, and states are counted down to −12 eV, or −17 for La 5d, Tl 6s and Tl 6p. A shell may have gaps between its marks, so its centre is a mean and needn't be a level. Weight in a distant band can pull a mark far out, and the centre too.", "Densities of states are of both spins, and are converged to about 5%, except beside narrow peaks and in dips. Those at the Fermi level are averaged over about 0.1 eV, so beside a steep edge they take in its tail.", "The rest of the states lies in shells that aren't named, such as most elements' outer s, or in no orbital, as between the atoms. Most metals' empty p shells aren't projected on, so their neighbours' counts and shares take in part of that weight.", "The d shell of La is wide enough to take in part of the neighbours' states, so its weight in the filled states and at the Fermi level can be too high.", "The f shell of La is empty in the free atom, so its count is mixed in from other states, and its weight in the filled states and at the Fermi level depends much on the projection.", "These states are calculated without spin–orbit coupling, which would split Tl 6p."], "values": {"filled_shells": {"La 5d": {"electrons_per_atom": 2.1, "centre_eV": -2.18, "lower_mark_eV": -6.0, "upper_mark_eV": -0.2}, "La 4f": {"electrons_per_atom": 0.2, "centre_eV": -1.64, "lower_mark_eV": -4.2, "upper_mark_eV": -0.1}, "Pd 4d": {"electrons_per_atom": 9.3, "centre_eV": -3.1, "lower_mark_eV": -3.6, "upper_mark_eV": -2.3}, "Tl 6s": {"electrons_per_atom": 1.3, "centre_eV": -6.73, "lower_mark_eV": -8.0, "upper_mark_eV": -2.9}, "Tl 6p": {"electrons_per_atom": 1.9, "centre_eV": -1.93, "lower_mark_eV": -4.6, "upper_mark_eV": -0.2}}, "states_at_the_fermi_level_per_eV_per_atom": 0.71, "mean_states_per_eV_per_atom_in_ranges_from_the_fermi_level": {"−1.5 to 0 eV": 0.54, "−0.3 to 0 eV": 0.79, "0 to 0.3 eV": 0.51, "0 to 1.5 eV": 0.61}, "shares_at_the_fermi_level_percent": {"La 5d": 40, "Tl 6p": 37, "Pd 4d": 8, "La 4f": 6, "Tl 6s": 2, "the rest": 7}, "states_at_the_fermi_level_per_eV_per_atom_of_its_element": {"La 5d": 0.86, "La 4f": 0.12, "Pd 4d": 0.17, "Tl 6s": 0.036, "Tl 6p": 0.8}}, "structure": {"cell": {"a": 7.977, "c": 4.021}, "sites": [["La", "3f", 0.409, 0, 0], ["Pd", "1a", 0, 0, 0], ["Pd", "2d", "1/3", "2/3", 0.5], ["Tl", "3g", 0.7428, 0, 0.5]], "relaxed_in": "r²SCAN", "starting_structure": "a measured one from the Crystallography Open Database"}, "ground_state": {"method": "r²SCAN", "program": "our DFT code", "energy_above_hull_meV_per_atom": 0, "magnetic_order": "none"}, "notes_on_the_results": {"notes": ["Within 1.5 eV of the Fermi level the density of states, per eV and atom and averaged over about 0.1 eV, is highest (0.96) at +1.45 eV. Within 1.5 eV of the Fermi level it is lowest (0.26) at −1.35 eV."]}, "run_times": {"this_property": ["Our DFT code, r²SCAN single point with density of states (9 atoms, 225 k-points, 1,600-point k-mesh for the density of states): 28 s on 16 vCPUs (AMD EPYC)."]}}